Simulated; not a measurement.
{"material": "amorphous Ta₀.₈Y₀.₂O₂.₃ on monolayer WS₂", "family": "amorphous insulators on monolayer channels", "design": {"channel": "WS2", "host": "Ta", "guest": "Y", "share": 0.2, "nitrogen": 0}, "what": "one periodic stack of amorphous Ta₀.₈Y₀.₂O₂.₃ and monolayer WS₂, with two interfaces", "formula": "Ta27W12Y7H8O82S24", "method": "A stack is periodic, with one perfect trigonal prismatic sheet of 12 formula units between the two faces of a film of the insulator. The film was melted and quenched alone by the learned potential PET-MAD, with every mass set to 25 u, and four hydrogens on each face, which extra anions balance (two H₂O in an oxide). Restraints kept it within 21 Å, the anions apart, and each hydrogen on an anion near its face. That potential, with D3's dispersion, laid the sheet on the film and set the stack's height. Then r²SCAN+rVV10 relaxed its atoms for up to about eight steps at Γ, and r²SCAN at one other k-point lined up the sheet and the film's middle by the potentials at their atoms. The insulator's edges are medians over 6 cells of the glass alone, which PET-MAD quenched and r²SCAN relaxed. They are from PBE0 with 1/ε∞ of exact exchange, in one snapshot of PET-MAD's zero-point and 300 K vibrations. The sheet is cut from the 2H crystal, as r²SCAN+rVV10 relaxes that. Its edges are the free sheet's in HSE06, each moved as spin–orbit coupling moves r²SCAN's. The code is our DFT code, but for the crystal, the spin–orbit shifts and the glass's ε∞, which are VASP's.", "check_against_measurements": {"summary": "This method failed its check, against 20 barriers for holes by photoemission on MoS₂ and WS₂ of one or more layers. A change of insulator was 1.31 eV off (root mean square), where 0.5 was allowed and predicting no change gives 1.28. The values were 1.0 eV off, and the worst, one each of TiO₂ and ZnO, 2.5 eV. Three changes of channel on silica were 0.95 eV off, against 0.57. Six conduction edges by internal photoemission were from 0.4 eV too low to 1.4 eV too high. These figures are from before hydrogen was tethered to the anions in the melt. The channel's gap, which the barrier for electrons subtracts, is unchecked, as are the density, the permittivity and the bonds.", "properties": {}}, "caveats": ["The barriers rest on the dipoles of the film's faces, which the potential and the assumed amount of hydrogen set, and the standard errors leave that out. The potential feels no long-range field, and nothing keeps a film unpolarised. So a stack's barriers are for the film's middle, between faces whose own can differ by 2 eV. An insulator that is grown on a sheet may meet it quite differently, and its screening of the sheet's gap isn't included.", "A stack has a gap if r²SCAN gives it over 0.3 eV at its one k-point. The others are averaged in, and the mean is unsound if they are the majority.", "By our own rule, a cell is partly crystallised if its cations' strongest Bragg peak is over half a perfect crystal's. Glassy ones have 0.15 to 0.4 of it, and some lie between.", "The hybrid's gaps of these glasses can miss those of real films by about 2 eV either way. Silica's is 9.9 eV against a measured 8.9 (Afanas'ev and Stesmans, 2000).", "The quick quench leaves defects in some films, such as molecules of water, or silicon with under four anions."], "this_stack": {"electron_barrier_ev": 1.016, "hole_barrier_ev": 2.461, "r2scan_gap_at_one_k_point_ev": 2.488}, "mean_of_all_stacks": {"electron_barrier_ev": 1.006, "hole_barrier_ev": 2.474, "percent_with_a_gap": 100.0}, "partly_crystallised": false, "strongest_bragg_peak_of_the_cations": 0.316, "closest_pair_across_without_hydrogen": {"atoms": "S–O", "angstrom": 2.97}, "hydrogens_on_no_anion": 0, "oxygens_with_two_or_more_hydrogens": 0, "quench_ps": 13.8, "structure_from_learned_potential": {"lattice_angstrom": [[10.97, 0.0, 0.0], [-5.485, 9.5, 0.0], [0.0, 0.0, 26.853]], "sites_fractional": [["W", 0.1412, 0.6631, 0.0565], ["S", 0.8062, 0.3284, 0.9992], ["S", 0.8091, 0.3302, 0.1153], ["W", 0.3069, 0.9951, 0.0587], ["S", 0.9737, 0.6625, 0.9989], ["S", 0.9751, 0.6628, 0.115], ["W", 0.141, 0.163, 0.0575], ["S", 0.8079, 0.8294, 0.9988], ["S", 0.8081, 0.83, 0.1153], ["W", 0.3074, 0.4959, 0.0564], ["S", 0.9749, 0.1622, 0.9986], ["S", 0.9748, 0.1641, 0.1151], ["W", 0.4747, 0.8299, 0.0573], ["S", 0.141, 0.4959, 0.998], ["S", 0.1394, 0.4959, 0.1136], ["W", 0.4741, 0.3296, 0.0581], ["S", 0.1423, 0.9966, 0.9999], ["S", 0.14, 0.9966, 0.116], ["W", 0.6416, 0.6627, 0.0572], ["S", 0.3084, 0.3285, 0.9991], ["S", 0.3073, 0.3311, 0.1152], ["W", 0.8077, 0.996, 0.057], ["S", 0.475, 0.6631, 0.9989], ["S", 0.4742, 0.6623, 0.1147], ["W", 0.6411, 0.1621, 0.058], ["S", 0.3086, 0.8314, 0.9993], ["S", 0.3067, 0.827, 0.1156], ["W", 0.8075, 0.496, 0.0572], ["S", 0.473, 0.1617, 0.0015], ["S", 0.4743, 0.163, 0.1166], ["W", 0.9742, 0.8295, 0.0572], ["S", 0.6401, 0.4944, 0.9994], ["S", 0.6417, 0.4967, 0.1157], ["W", 0.9739, 0.3287, 0.0564], ["S", 0.6408, 0.9971, 0.9993], ["S", 0.6415, 0.996, 0.1157], ["O", 0.9375, 0.3114, 0.8591], ["O", 0.367, 0.6911, 0.4584], ["O", 0.4441, 0.2556, 0.6803], ["O", 0.9369, 0.8155, 0.5203], ["O", 0.8043, 0.584, 0.383], ["Ta", 0.6034, 0.2073, 0.4652], ["Ta", 0.2704, 0.3721, 0.2544], ["O", 0.9412, 0.0979, 0.4725], ["O", 0.3444, 0.3589, 0.4966], ["O", 0.4687, 0.5064, 0.2609], ["O", 0.5019, 0.9028, 0.3293], ["O", 0.7617, 0.3986, 0.8297], ["O", 0.0041, 0.8731, 0.6267], ["Ta", 0.6891, 0.6861, 0.7105], ["O", 0.7322, 0.1581, 0.4893], ["O", 0.2465, 0.7295, 0.3708], ["O", 0.7279, 0.6038, 0.7671], ["Ta", 0.1533, 0.5056, 0.3455], ["Y", 0.0422, 0.7431, 0.3818], ["Ta", 0.3491, 0.2329, 0.5388], ["O", 0.1968, 0.0517, 0.5184], ["O", 0.671, 0.6876, 0.3282], ["O", 0.3461, 0.9853, 0.6177], ["O", 0.2405, 0.6739, 0.2778], ["O", 0.0516, 0.069, 0.7905], ["Y", 0.4774, 0.1342, 0.7419], ["O", 0.7097, 0.7834, 0.641], ["O", 0.9997, 0.7087, 0.7247], ["O", 0.3174, 0.3267, 0.3259], ["O", 0.7139, 0.2407, 0.3047], ["O", 0.9886, 0.6509, 0.4713], ["Ta", 0.7649, 0.421, 0.3374], ["O", 0.1842, 0.1064, 0.3819], ["Ta", 0.5082, 0.6744, 0.6039], ["O", 0.0348, 0.6371, 0.8114], ["O", 0.765, 0.0772, 0.8754], ["Ta", 0.7333, 0.7175, 0.3963], ["O", 0.1066, 0.3678, 0.391], ["Ta", 0.848, 0.8097, 0.5879], ["O", 0.5206, 0.5261, 0.405], ["O", 0.4761, 0.1629, 0.5184], ["Ta", 0.6441, 0.0949, 0.3533], ["O", 0.7142, 0.6526, 0.4676], ["O", 0.7999, 0.5229, 0.2774], ["O", 0.4544, 0.2223, 0.4254], ["O", 0.5162, 0.3798, 0.5768], ["O", 0.2257, 0.8014, 0.5372], ["O", 0.1328, 0.2139, 0.8677], ["O", 0.8368, 0.0866, 0.6764], ["Ta", 0.9393, 0.0664, 0.727], ["O", 0.8414, 0.8673, 0.7272], ["O", 0.855, 0.9727, 0.566], ["Ta", 0.7094, 0.21, 0.8545], ["O", 0.356, 0.9483, 0.2355], ["O", 0.8493, 0.4275, 0.7294], ["O", 0.5324, 0.6815, 0.7457], ["O", 0.1903, 0.8925, 0.4357], ["O", 0.8958, 0.9399, 0.8671], ["Ta", 0.5739, 0.4032, 0.6421], ["O", 0.6092, 0.114, 0.6896], ["O", 0.3175, 0.1221, 0.8951], ["O", 0.5922, 0.202, 0.9058], ["Y", 0.9996, 0.1242, 0.3979], ["Ta", 0.2191, 0.1131, 0.8333], ["Y", 0.147, 0.3446, 0.6273], ["O", 0.4096, 0.0713, 0.3324], ["O", 0.019, 0.2801, 0.5568], ["O", 0.4736, 0.8071, 0.5697], ["Ta", 0.9448, 0.1251, 0.8432], ["Ta", 0.3101, 0.8683, 0.2996], ["Ta", 0.1271, 0.8655, 0.4988], ["O", 0.3668, 0.2179, 0.7942], ["O", 0.2325, 0.4766, 0.6996], ["O", 0.6994, 0.2671, 0.3958], ["Ta", 0.363, 0.6515, 0.7167], ["O", 0.9538, 0.3582, 0.6472], ["Ta", 0.4917, 0.5216, 0.3336], ["Y", 0.9346, 0.549, 0.6549], ["O", 0.3696, 0.5993, 0.3517], ["O", 0.7436, 0.5715, 0.6722], ["Y", 0.2106, 0.0515, 0.655], ["O", 0.1778, 0.9236, 0.8193], ["O", 0.2627, 0.5068, 0.2078], ["O", 0.6266, 0.6725, 0.5536], ["O", 0.2858, 0.732, 0.7589], ["O", 0.5684, 0.382, 0.3369], ["O", 0.1425, 0.8548, 0.3133], ["O", 0.523, 0.9989, 0.419], ["O", 0.978, 0.512, 0.3479], ["Ta", 0.8667, 0.1301, 0.5299], ["O", 0.4247, 0.7586, 0.6587], ["O", 0.8363, 0.6077, 0.5757], ["Ta", 0.8209, 0.592, 0.5046], ["O", 0.5113, 0.5474, 0.6633], ["Ta", 0.4374, 0.798, 0.4027], ["O", 0.8782, 0.1463, 0.7781], ["O", 0.7132, 0.3505, 0.6327], ["Ta", 0.855, 0.5354, 0.7806], ["O", 0.7268, 0.1178, 0.5847], ["O", 0.1572, 0.6773, 0.6327], ["Ta", 0.7608, 0.1973, 0.6463], ["Ta", 0.1547, 0.7987, 0.7665], ["Ta", 0.3683, 0.1987, 0.3643], ["O", 0.7138, 0.3997, 0.4878], ["O", 0.7959, 0.0761, 0.3617], ["O", 0.5867, 0.1124, 0.8057], ["O", 0.2294, 0.2171, 0.2223], ["O", 0.2451, 0.2138, 0.5983], ["O", 0.106, 0.1611, 0.6899], ["O", 0.6113, 0.7966, 0.4112], ["Ta", 0.3146, 0.8132, 0.5994], ["O", 0.263, 0.9609, 0.7237], ["O", 0.1236, 0.3882, 0.2907], ["Y", 0.4788, 0.5802, 0.4807], ["O", 0.9146, 0.8675, 0.3948], ["O", 0.3366, 0.5226, 0.5882], ["H", 0.7347, 0.5406, 0.2592], ["H", 0.343, 0.5591, 0.1863], ["H", 0.3317, 0.0154, 0.2224], ["H", 0.2486, 0.6297, 0.2469], ["H", 0.8173, 0.8956, 0.8897], ["H", 0.4916, 0.1744, 0.9028], ["H", 0.2666, 0.0884, 0.9262], ["H", 0.0011, 0.4038, 0.8461]]}, "structure_after_r2scan": {"lattice_angstrom": [[10.97, 0.0, 0.0], [-5.485, 9.5, 0.0], [0.0, 0.0, 26.853]], "sites_fractional": [["W", 0.1191, 0.682, 0.0541], ["S", 0.7857, 0.3482, 0.9965], ["S", 0.7875, 0.3495, 0.1134], ["W", 0.286, 0.0154, 0.0554], ["S", 0.952, 0.6817, 0.9959], ["S", 0.9533, 0.6823, 0.113], ["W", 0.1198, 0.1825, 0.0546], ["S", 0.786, 0.8489, 0.9961], ["S", 0.7864, 0.8487, 0.113], ["W", 0.2856, 0.5153, 0.054], ["S", 0.9529, 0.1818, 0.996], ["S", 0.9533, 0.1827, 0.1131], ["W", 0.4532, 0.8494, 0.0548], ["S", 0.119, 0.5152, 0.9955], ["S", 0.119, 0.5158, 0.1123], ["W", 0.4527, 0.3494, 0.0553], ["S", 0.1196, 0.0155, 0.9966], ["S", 0.1185, 0.0153, 0.1133], ["W", 0.6198, 0.682, 0.0546], ["S", 0.2868, 0.3485, 0.9959], ["S", 0.2855, 0.3495, 0.1127], ["W", 0.7862, 0.0155, 0.0547], ["S", 0.4533, 0.6829, 0.9961], ["S", 0.4528, 0.6818, 0.1126], ["W", 0.6201, 0.1821, 0.0555], ["S", 0.2869, 0.85, 0.9962], ["S", 0.2853, 0.8475, 0.1131], ["W", 0.7863, 0.5154, 0.0548], ["S", 0.4537, 0.1831, 0.9982], ["S", 0.4528, 0.1823, 0.1141], ["W", 0.9527, 0.8484, 0.0546], ["S", 0.6191, 0.5147, 0.9964], ["S", 0.6201, 0.5162, 0.1134], ["W", 0.953, 0.3489, 0.0544], ["S", 0.6198, 0.0161, 0.9965], ["S", 0.6198, 0.015, 0.1136], ["O", 0.9415, 0.3065, 0.8641], ["O", 0.3739, 0.6837, 0.4605], ["O", 0.4502, 0.2537, 0.6809], ["O", 0.9419, 0.8091, 0.5211], ["O", 0.8099, 0.5778, 0.3852], ["Ta", 0.6099, 0.2004, 0.4667], ["Ta", 0.2743, 0.3704, 0.2549], ["O", 0.948, 0.0887, 0.4735], ["O", 0.3455, 0.3464, 0.4967], ["O", 0.4716, 0.5051, 0.263], ["O", 0.5084, 0.8952, 0.3323], ["O", 0.7625, 0.3782, 0.8235], ["O", 0.008, 0.8618, 0.6285], ["Ta", 0.6959, 0.684, 0.712], ["O", 0.7413, 0.1536, 0.4904], ["O", 0.2532, 0.7251, 0.3731], ["O", 0.7365, 0.5972, 0.7666], ["Ta", 0.1598, 0.4997, 0.3476], ["Y", 0.0477, 0.7382, 0.383], ["Ta", 0.354, 0.2254, 0.5403], ["O", 0.2033, 0.0418, 0.5217], ["O", 0.6761, 0.6793, 0.3302], ["O", 0.3516, 0.9859, 0.6166], ["O", 0.2404, 0.6603, 0.282], ["O", 0.0544, 0.0649, 0.791], ["Y", 0.4815, 0.1258, 0.7419], ["O", 0.716, 0.7811, 0.6418], ["O", 0.0021, 0.701, 0.724], ["O", 0.3246, 0.3196, 0.3266], ["O", 0.72, 0.2345, 0.3067], ["O", 0.9955, 0.6453, 0.4722], ["Ta", 0.7719, 0.4146, 0.3398], ["O", 0.1917, 0.1005, 0.3829], ["Ta", 0.5171, 0.6754, 0.6046], ["O", 0.039, 0.6202, 0.8083], ["O", 0.772, 0.0649, 0.8727], ["Ta", 0.7384, 0.7108, 0.3981], ["O", 0.1133, 0.364, 0.3943], ["Ta", 0.854, 0.8056, 0.5886], ["O", 0.5248, 0.5184, 0.407], ["O", 0.4851, 0.1596, 0.5205], ["Ta", 0.6508, 0.0888, 0.355], ["O", 0.7178, 0.6444, 0.4692], ["O", 0.803, 0.5144, 0.2799], ["O", 0.4604, 0.2133, 0.4268], ["O", 0.52, 0.3803, 0.5765], ["O", 0.2344, 0.7952, 0.5376], ["O", 0.1547, 0.2283, 0.8631], ["O", 0.8465, 0.0964, 0.6793], ["Ta", 0.9454, 0.067, 0.7289], ["O", 0.8445, 0.8671, 0.728], ["O", 0.8715, 0.9742, 0.5684], ["Ta", 0.7103, 0.1928, 0.852], ["O", 0.3685, 0.931, 0.2377], ["O", 0.8502, 0.4162, 0.7241], ["O", 0.5396, 0.6774, 0.7469], ["O", 0.1966, 0.8883, 0.4369], ["O", 0.9403, 0.9619, 0.8751], ["Ta", 0.5776, 0.4011, 0.6422], ["O", 0.6113, 0.111, 0.6873], ["O", 0.3126, 0.099, 0.8949], ["O", 0.5929, 0.1855, 0.903], ["Y", 0.0084, 0.1206, 0.399], ["Ta", 0.222, 0.1055, 0.8339], ["Y", 0.1536, 0.3438, 0.6269], ["O", 0.4165, 0.0634, 0.334], ["O", 0.0309, 0.2803, 0.5549], ["O", 0.4848, 0.81, 0.5707], ["Ta", 0.9603, 0.1324, 0.8445], ["Ta", 0.3163, 0.8588, 0.3021], ["Ta", 0.1324, 0.8568, 0.4998], ["O", 0.3713, 0.2051, 0.795], ["O", 0.2361, 0.472, 0.6994], ["O", 0.7078, 0.263, 0.3973], ["Ta", 0.37, 0.6456, 0.7168], ["O", 0.962, 0.3624, 0.643], ["Ta", 0.4961, 0.5133, 0.3353], ["Y", 0.9404, 0.5513, 0.6521], ["O", 0.3742, 0.5922, 0.3544], ["O", 0.7462, 0.5679, 0.6716], ["Y", 0.2124, 0.0448, 0.6561], ["O", 0.1721, 0.9111, 0.8177], ["O", 0.2589, 0.5029, 0.2097], ["O", 0.6374, 0.6747, 0.5545], ["O", 0.2953, 0.7296, 0.7582], ["O", 0.5736, 0.3744, 0.3394], ["O", 0.151, 0.8508, 0.3149], ["O", 0.5309, 0.9944, 0.4214], ["O", 0.9841, 0.5073, 0.3503], ["Ta", 0.8777, 0.1276, 0.5305], ["O", 0.4317, 0.7564, 0.6594], ["O", 0.843, 0.6023, 0.5763], ["Ta", 0.8267, 0.5854, 0.5053], ["O", 0.5155, 0.5471, 0.6643], ["Ta", 0.4442, 0.7923, 0.4051], ["O", 0.89, 0.1537, 0.7798], ["O", 0.7154, 0.3482, 0.6308], ["Ta", 0.8599, 0.5219, 0.7769], ["O", 0.7389, 0.1153, 0.5858], ["O", 0.1666, 0.6782, 0.6333], ["Ta", 0.7682, 0.2005, 0.6462], ["Ta", 0.158, 0.7897, 0.766], ["Ta", 0.3762, 0.1919, 0.3653], ["O", 0.7209, 0.3936, 0.4881], ["O", 0.8028, 0.0704, 0.3634], ["O", 0.5867, 0.0905, 0.804], ["O", 0.2386, 0.2189, 0.2221], ["O", 0.2507, 0.2103, 0.5997], ["O", 0.1105, 0.1561, 0.6906], ["O", 0.618, 0.7916, 0.4128], ["Ta", 0.324, 0.814, 0.6003], ["O", 0.2666, 0.9532, 0.7227], ["O", 0.1261, 0.3767, 0.2942], ["Y", 0.4815, 0.5691, 0.483], ["O", 0.9201, 0.8607, 0.3966], ["O", 0.3464, 0.5224, 0.5875], ["H", 0.7428, 0.5241, 0.2561], ["H", 0.3334, 0.5556, 0.186], ["H", 0.3358, 0.9779, 0.2157], ["H", 0.2467, 0.6194, 0.2499], ["H", 0.8652, 0.913, 0.8988], ["H", 0.4914, 0.1544, 0.9013], ["H", 0.2597, 0.0589, 0.9251], ["H", 0.0034, 0.402, 0.853]]}, "definitions": "The barrier for holes is the channel's valence edge less the insulator's, and that for electrons is the insulator's conduction edge less the channel's. By our own rule, the glass's valence edge passes over one filled level for every 20 anions, which in oxides usually puts it 0.2 to 0.7 eV under the highest, and with nitrogen can put it further. Its conduction edge passes over up to as many empty levels that are spread over fewer than ten atoms.", "run_times": ["r²SCAN and HSE06 on the channel in our DFT code, 2 runs (3 to 12 atoms): 22 to 28 s each on 16 vCPUs (AMD EPYC, Intel Xeon).", "melt, quench and vibrations of the glass with PET-MAD, 6 runs (99 atoms): 1,159 to 2,492 s each on 4 vCPUs (AMD EPYC, Intel Xeon).", "r²SCAN relaxation of the glass in our DFT code, 6 runs (99 atoms): 208 to 518 s each on 16 vCPUs (AMD EPYC, Intel Xeon).", "levels of the glass in our DFT code, once with HSE06 and twice with dielectric-dependent PBE0, 6 runs (99 atoms): 199 to 825 s each on 16 vCPUs (AMD EPYC, Intel Xeon).", "melt and quench of the film with PET-MAD, 16 runs (124 atoms): 1,203 to 2,579 s each on 4 vCPUs (AMD EPYC, Intel Xeon).", "relaxation of the sheet on the film with PET-MAD and D3, 16 runs (160 atoms): 367 to 577 s each on 4 vCPUs (AMD EPYC, Intel Xeon).", "r²SCAN+rVV10 relaxation of the stack in our DFT code, 16 runs (160 atoms): 64 to 126 s each on 16 vCPUs (AMD EPYC, Intel Xeon)."]}